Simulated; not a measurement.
{"title": "Diffusion of Os through Ru₂Al₃, by Al vacancies", "series": ["Guests in Ru₂Al₃, on the Al site", "Os in intermetallic compounds, on a host atom's site"], "method": "Plane-wave PAW DFT in our DFT code, in a neutral periodic cell of the ideal crystal, of fixed size, at 0 K, with no zero-point energy or spin–orbit coupling. The learned potential PET-MAD-S 1.6 proposed starting structures, and gives none of the values. r²SCAN relaxed them with quicker settings: a 2×2×2 k-mesh, a smearing of 0.2 eV, coarser grids, larger cores for a host's late metals, and plane waves that fade out around 390 eV. r²SCAN's energies are single points at those structures, on a 5×5×5 mesh (interpolated from a coarser one) with that cutoff at 570 eV and a search for lower electronic and magnetic states, and are extrapolated from a smearing of 0.1 eV to none. PBEsol, RPBE and optB86b-vdW gave single points on the coarse mesh, with spin only where r²SCAN has moments and with those structures stretched to each one's own lattice, and take r²SCAN's correction for the mesh.", "search": "The potential found 26 forms and tried 89 paths between them. r²SCAN then made 27 relaxations, screened the saddles that could matter by single points, and made 5 climbing-image elastic bands, from bent starts. No saddle's vibrations were calculated. The search allows one vacancy, within 5.0 Å of the guest, and at most one host atom on a wrong site, so it leaves out clusters of vacancies. This is diffusion through the perfect lattice, while in a real film grain boundaries are often much faster.", "definitions": "The migration barrier is the highest saddle of the lowest path found on which the guest can travel without end, over the defect's lowest form. The pair has to travel as a whole, so the vacancy must also get round the guest, or leave it and come back. A binding energy is positive where the two attract. The activation energies are the highest saddle over the lone guest on its site, with and without the cost of making the vacancy, and hold at low temperature while few guests are paired. But where a vacancy costs less than the binding energy, most guests on these sites are paired in equilibrium, so the one with equilibrium vacancies counts from the pair, and equals the migration barrier. Clusters aren't allowed for. A guest that prefers another sort of site has to pay that difference too. A removed host atom goes to a reservoir at either of two limits. Each is where the host meets that pure element (hexagonal close-packed Ru; face-centred cubic Al) or, if that comes first, where the other element's vacancies cost nothing. Each method has its own limits, which are named as in r²SCAN. These are outer bounds, which ignore antisites, the host's other compounds and any that the guest would form. A relaxation volume is by how much the defect would swell the crystal at a fixed shape (which the bulk modulus also assumes), and directions are on the conventional cell's three axes.", "known_errors": "Against measurements, the main method's activation energies with equilibrium vacancies, taken at a pure element's chemical potential or midway between the two and not at these records' narrower limits, were 51% off on average (2.25 eV, and at worst 101% too high, for Mo in MoSi₂) for 10 cases in TiC, ZrC, NbC, NiAl, MoSi₂, TiSi₂, CoSi₂ and TiN, and 9 were too high. That misses our mark for the values. The other functionals erred alike. The cell's size and the search's limits explain a part. The rest, which wasn't tested, is probably that real samples are off stoichiometry, and diffuse by clusters of defects or along boundaries. So diffusion in a real film may be many decades faster. The barrier wasn't checked apart from the other terms. In tests, a final mesh 1.6 times as dense moved 9 barriers by 0.01 eV on average (0.4% of their size, and 0.03 eV at most), and 21 vacancies' formation energies by 0.03 eV on average (1.4% of their size, and 0.13 eV at most). Cells of twice the size moved 14 barriers by 0.09 eV on average (3.0% of their size, and 0.39 eV at most), and 12 vacancies' formation energies by 0.07 eV on average (2.3% of their size, and 0.29 eV at most). VASP in our DFT code's place moved 7 barriers by 0.01 eV on average (0.3% of their size, and 0.02 eV at most), and 4 vacancies' formation energies by 0.01 eV on average (0.3% of their size, and 0.02 eV at most). The search can miss a lower path or form. Of 53 routes that a test searched again, twice as hard and with other potentials, 4 ended with a saddle or a resting form over 0.1 eV lower, and 2 with one that much higher, by up to 23% of the barrier. Binding energies are less sure in proportion. The denser mesh moved 7 of them by 0.03 eV on average (9% of their size, and 0.06 eV at most), and the larger cells moved 10 by 0.04 eV (10%, and 0.14 eV at most).", "doubts": ["Some of these results are doubtful; see the notes after them."], "host": {"name": "Ru₂Al₃", "structure": "Os₂Al₃ type", "space_group": "I4/mmm (139)", "r²SCAN lattice constants, Å": [3.077, 3.077, 14.287], "r²SCAN bulk modulus, GPa": 194, "supercell": "125 sites, at least 13.01 Å from their images", "formation energy, eV per atom": {"r²SCAN": -0.77, "PBEsol": -0.67, "RPBE": -0.67, "optB86b-vdW": -0.67}, "r²SCAN mean Bader charges, e": {"Ru": -2.96, "Al": 1.97}, "r²SCAN chemical potentials, in eV from the pure elements'": {"Ru-rich": {"Ru": 0.0, "Al": -1.28}, "Al-rich": {"Ru": -1.92, "Al": 0.0}}}, "values": {"migration barrier, eV": {"r²SCAN": 1.08, "PBEsol": 1.08, "RPBE": 0.97, "optB86b-vdW": 1.01}, "vacancy's formation energy, eV": {"against pure Al": {"r²SCAN": 3.28, "PBEsol": 3.15, "RPBE": 2.9, "optB86b-vdW": 2.98}, "Ru-rich": {"r²SCAN": 2.0, "PBEsol": 2.03, "RPBE": 1.77, "optB86b-vdW": 1.87}, "Al-rich": {"r²SCAN": 3.28, "PBEsol": 3.15, "RPBE": 2.9, "optB86b-vdW": 2.98}}, "activation energy with equilibrium vacancies, eV": {"Ru-rich": {"r²SCAN": 2.68, "PBEsol": 2.41, "RPBE": 2.13, "optB86b-vdW": 2.22}, "Al-rich": {"r²SCAN": 3.96, "PBEsol": 3.52, "RPBE": 3.26, "optB86b-vdW": 3.34}}, "binding energy of the lowest pair, eV": {"r²SCAN": 0.4, "PBEsol": 0.71, "RPBE": 0.61, "optB86b-vdW": 0.66}, "activation energy at a fixed concentration of vacancies, eV": {"r²SCAN": 0.68, "PBEsol": 0.38, "RPBE": 0.36, "optB86b-vdW": 0.35}, "the path's highest hop that moves the guest": {"in which": "the guest moves 1.89 Å", "its top over the lowest pair, eV": {"r²SCAN": 0.74, "PBEsol": 0.78, "RPBE": 0.67, "optB86b-vdW": 0.66}}, "directions": "That barrier is for travel within the (0 0 1) plane or any equivalent. A vacancy that goes further than 5.0 Å from the guest wasn't tried, and might open more directions at that barrier.", "migration barrier in all three dimensions (an upper bound), eV": {"r²SCAN": 2.89, "PBEsol": 2.98, "RPBE": 2.68, "optB86b-vdW": 2.74}, "agreement": "r²SCAN, PBEsol, RPBE and optB86b-vdW put the migration barrier from 0.97 to 1.08 eV, a spread of 10% of r²SCAN's value."}, "rates": {"about": "Each is log₁₀ of a rate in s⁻¹, as ν exp(−E/kT) with that functional's energy. ν is 5.3 THz, the frequency in a sine-shaped well of the limiting hop's r²SCAN height, length and mass. That leaves out the entropy and the number of equivalent hops, which can add two or more decades, and an error of 0.1 eV is 0.75 decades at 400 °C.", "one pair's passages over the highest saddle": {"100 °C": {"r²SCAN": -1.9, "PBEsol": -1.9, "RPBE": -0.4, "optB86b-vdW": -0.9}, "400 °C": {"r²SCAN": 4.6, "PBEsol": 4.6, "RPBE": 5.5, "optB86b-vdW": 5.2}, "800 °C": {"r²SCAN": 7.7, "PBEsol": 7.6, "RPBE": 8.2, "optB86b-vdW": 8.0}}}, "the lowest form, in r²SCAN": {"form": "The guest is on a site of Al, 0.31 Å from its centre. Empty or shared site: Ru (2.3 Å from the guest). An atom of Ru (2.6 Å from the guest) stands on a site of Al.", "guest's nearest atoms' distances, Å": {"Ru": [2.53, 2.53, 2.64, 2.73, 3.01], "Al": [2.55, 2.66, 2.69, 2.71, 2.76, 2.86]}, "guest's moment, μB": 0.0, "relaxation volume, Å³": -3.6, "atoms around the guest (x y z from it, Å)": "Ru 1.33 -1.74 1.26; Ru -1.75 1.27 1.32; Al 1.33 1.29 -1.75; Ru 2.64 0.03 -0.02; Al -1.68 1.27 -1.62; Al 1.34 -1.68 -1.62; Al -0.10 2.71 0.10; Ru -1.69 -1.73 1.27; Al -1.61 -1.64 -1.53; Al -0.23 -0.26 2.84; Ru -0.20 -0.22 -3.00; Al -3.29 -0.23 0.01; Al -0.19 -3.32 0.00"}, "the highest saddle, in r²SCAN": {"on a hop in which": "an atom of Al moves 2.43 Å", "that atom's nearest atoms' distances, Å": {"Ru": [2.42, 2.46, 3.02, 3.03, 3.04, 3.11], "Al": [2.55, 2.58, 2.62], "Os": [2.56]}, "guest's nearest atoms' distances, Å": {"Ru": [2.52, 2.53, 2.54, 2.58, 2.59], "Al": [2.56, 2.66, 2.69, 2.75, 2.92, 2.97, 3.1, 3.16]}, "guest's Bader charge, e": -1.23, "guest's Bader volume, Å³": 20.1, "guest's moment, μB": 0.49, "relaxation volume, Å³": -4.0, "atoms around the guest (x y z from it, Å)": "Ru 0.07 0.03 -2.52; Ru -1.53 -1.46 1.40; Ru 1.54 1.52 1.31; Al 2.36 -0.72 -0.68; Ru 1.51 -1.45 1.51; Ru -1.51 1.59 1.38; Al -1.60 -1.54 -1.46; Al -1.56 1.65 -1.45; Al 1.63 1.68 -1.44; Al 0.10 -2.92 0.07; Al -0.01 0.09 2.97; Al -3.09 0.07 0.14; Al 0.01 3.16 0.13"}, "path": {"about": "Energies here are r²SCAN's with the quicker settings, over form A, which is the lowest with the final ones. These hops can be repeated without end, and each round advances the guest by 1.54 Å along [0 1 0] on average.", "forms": {"A": {"energy, eV": 0.0, "form": "The guest is on a site of Al, 0.31 Å from its centre. Empty or shared site: Ru (2.3 Å from the guest). An atom of Ru (2.6 Å from the guest) stands on a site of Al."}, "B": {"energy, eV": 0.22, "form": "The guest is on a site of Al, 0.09 Å from its centre. Empty site: Al (3.0 Å from the guest)."}, "C": {"energy, eV": 0.24, "form": "The guest is on a site of Al, 0.41 Å from its centre. Empty site: Al (2.3 Å from the guest)."}}, "hops": [{"from": "B", "to": "C", "in which": "an atom of Al moves 2.43 Å", "top, eV": 1.15}, {"from": "C", "to": "C", "in which": "the guest moves 1.89 Å", "top, eV": 0.86}, {"from": "C", "to": "B", "in which": "an atom of Al moves 2.43 Å", "top, eV": 1.15}]}, "notes_on_the_results": {"doubts": ["A host atom's hop limits the path, and atoms can take wrong sites well under its top. Cycles with two host atoms on wrong sites weren't tried, so the barrier is an upper bound.", "The host's atoms are arranged otherwise in the lowest pair than round the lone vacancy. The other methods take r²SCAN's choice for each, which may itself make their binding energies differ."]}, "run_times": ["r²SCAN relaxation of the perfect supercell, in our DFT code (125 atoms): 48 s on 16 vCPUs (AMD EPYC).", "r²SCAN single points at the full cutoff, on the fine mesh with a search for lower electronic states, and on the coarse mesh, in our DFT code, 7 runs (124 to 125 atoms): 31 to 65 s each on one H100.", "single points in PBEsol, RPBE, optB86b-vdW, in our DFT code, 4 runs (124 to 125 atoms): 10 to 71 s each on one H100.", "relaxations of a reference crystal or molecule in each functional, in our DFT code, 8 runs (1 to 5 atoms): 6 to 97 s each on 8 vCPUs (AMD EPYC, AMD EPYC 9755, Intel Xeon 6975P-C).", "a search for forms and paths with the learned potential PET-MAD-S 1.6, which only proposes structures (124 atoms): 1,013 s on 8 vCPUs (Intel Xeon).", "a stretch of the search for the lowest path, which is many r²SCAN relaxations and elastic bands, in our DFT code (124 atoms): 460 s on one H100.", "a search for single sites' forms with the learned potential PET-MAD-S 1.6, which only proposes structures, 2 runs (124 to 125 atoms): 148 to 643 s each on 4 vCPUs (AMD EPYC, Intel Xeon).", "r²SCAN relaxations of one site, in our DFT code, 2 runs (124 to 125 atoms): 258 to 354 s each on 8 vCPUs (AMD EPYC, AMD EPYC 9755)."]}